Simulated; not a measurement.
{"formula": "YAuSnTe3", "space_group": "Pnma", "property": "refractive index and optical absorption", "method": {"name": "r²SCAN+rVV10 by independent particles, moved to HSE06's gap, without excitons, local fields, phonons or spin–orbit coupling", "program": "dft", "known_error": "In our tests on 54 crystals with direct gaps over 1.2 eV, it missed the refractive index measured below the gap by 3% on average, while Abbe numbers were about a quarter too high, and absorption near the edge was often only half the measured."}, "notes": ["If p, d or f levels of Au and Te form a band edge, spin–orbit coupling mixes them, which can brighten a weak or forbidden transition, though not one that parity forbids, and can shrink the spread between polarisations.", "The onsets share the error of HSE06's gap. In our tests on 150 semiconductors to which it gave 1 to 4 eV, HSE06 missed the measured gap by 0.3 eV on average, and was up to about 1 eV too narrow in ionic ones.", "The remaining notes are on the crystal's structure and ground state.", "Without spin–orbit coupling, a narrow gap in r²SCAN+rVV10 of a compound of Sb, Te, Hg or Tl can be too wide as well as too narrow.", "With spin–orbit coupling a gap in r²SCAN+rVV10 is usually too narrow, so it needn't be nearer the real one than the gap without."], "caution": "Some of these results are doubtful; see the notes after them.", "structure": {"cell": {"a": 11.193, "b": 4.333, "c": 14.592}, "sites": [["Y", "4c", 0.0304, 0.25, 0.2367], ["Au", "4c", 0.2619, 0.25, 0.7311], ["Sn", "4c", 0.309, 0.25, -0.0014], ["Te", "4c", 0.0439, 0.25, 0.6115], ["Te", "4c", 0.2742, 0.25, 0.3469], ["Te", "4c", 0.4211, 0.25, 0.5952]], "relaxed_in": "r²SCAN+rVV10", "starting_structure": "a calculated one from the Open Quantum Materials Database"}, "values": {"refractive_index_at_long_wavelengths": 3.91, "electronic_permittivity": 15.3, "refractive_index_at_589_nm": 5.07, "refractive_index_at_589_nm_by_polarisation": {"along a": 5.1, "along b": 5.07, "along c": 5.12}, "birefringence_at_long_wavelengths": 0.283, "birefringence_at_589_nm": 0.055, "abbe_number": null, "onset_of_direct_absorption_at_1_per_μm_eV": 1.57, "onset_above_band_gap_eV": 0.49, "onset_of_direct_absorption_at_10_per_μm_eV": 1.68, "direct_absorption_at_589_nm_per_μm": 29, "efficiency_of_an_ideal_solar_cell_0.5_μm_thick_by_direct_absorption_percent": 19.2}, "ground_state": {"method": "r²SCAN+rVV10", "program": "dft", "energy_above_hull_meV_per_atom": 61, "magnetic_order": "none"}, "notes_on_the_results": {"notes": ["Every transition is moved up by 0.34 eV, which makes the least direct gap 1.44 eV, as in HSE06. The band gap in HSE06 is 1.08 eV, and without phonons nothing is absorbed between the two.", "The transition across r²SCAN+rVV10's least direct gap, at Γ, is forbidden or nearly so: its Kane energy 2|p|²/m is under 0.01 eV. The first transition at that point whose mean Kane energy is 1 eV or more lies 0.17 eV higher.", "Some polarisation reaches 1 per μm at 1.55 eV, and at 1.63 eV all of them do, a spread of 0.08 eV. By axis, it is first reached at 1.62 eV along a, 1.55 eV along b and 1.63 eV along c.", "Up to 8 eV, the mean ε₂, smoothed by 0.1 eV, has a peak of 27 at 3.0 eV.", "Light of 589 nm lies above the direct gap, so the index there is the real part of a complex one, which we haven't tested and which can change fast with the wavelength. The mean index doesn't rise from 656 nm to 486, where it is 5.27 and 4.94, so it has no Abbe number.", "Sunlight (AM1.5G) offers 44.5 mA/cm² above the band gap of 1.08 eV, of which a film 500 nm thick on a mirror, with no reflection at its front, absorbs 26.8 by direct transitions. With only the radiative loss of a perfect absorber with that gap, a film's efficiency would be 19.2%. With so indirect a gap a real film also absorbs with a phonon's help, as silicon does, and could be far more efficient.", "Spin–orbit coupling, which is left out, narrows the least direct gap by 0.13 eV, and may move the onsets by as much.", "The remaining notes are on the crystal's structure and ground state.", "The crystal's relaxation moved far from the starting structure.", "The ground state's band edges weren't searched for again with spin–orbit coupling, so its gap with that may be too wide."]}, "run_times": {"this_property": ["HSE06 single point with band energies (24 atoms, 12 k-points, bands at 7 k-points): 37 s on 32 vCPUs (AMD EPYC).", "r²SCAN+rVV10 single point with independent-particle optics (24 atoms, 60 k-points, 30-point k-mesh for the optics, 328 bands, k·p interpolation between the k-points): 66 s on 16 vCPUs (AMD EPYC).", "r²SCAN+rVV10 single point with independent-particle optics (24 atoms, 60 k-points, 1 k-point for the optics, 58 empty bands): 38 s on 16 vCPUs (AMD EPYC).", "Together these used 47 vCPU-minutes."]}}